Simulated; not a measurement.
{"material": "amorphous SiO₂/largely crystalline HfO₂ with an oxide layer of 50% La and 50% Nb, at 10.9×10¹⁴ cations/cm²", "family": "thinner and thicker dipole layers between amorphous silica and largely crystalline hafnia", "design": {"dopant": "La", "codopant": "Nb", "share": 50, "cations": 12}, "added_cations_1e14_per_cm2": {"La": 5.44, "Nb": 5.44}, "method": "Learned potentials made this structure. NEP89 quenched the two films, and PET-MAD relaxed them, and then, with every mass set to 25 u, melted the middle of the stack at 5000 K, held it at 3200 K for 4.5 ps, cooled it to 1400 K in 9 ps and then to 100 K, and relaxed it. r²SCAN at 500 eV (PAW, Γ point, dipole correction) then relaxed it for up to 12 steps, towards 0.12 eV/Å. Atoms tagged 0 stayed where the potentials put them, and those tagged 2 moved as one body. The undoped stacks' and crystalline oxides' values were calculated beforehand in the DFT code, with the same PAW files. A threshold shift is the vacuum step of a blank, which is the same stack with a layer of HfO₂, less this stack's. The blank's layer has as many cations as this one. What HSE06 adds to the blank is taken from a blank with eight. No cell was tested for whether bonds still join the silica to the hafnia.", "check_against_measurements": "At this dose the method failed its check. With La, Al and Y, mean shifts from the blank were 0.37 V off, where predicting no shift gives 0.29, though the three came out in the measured order. From the stack with no layer, which wasn't the check's zero, they were 0.20 V off. The measured values were interpolated or scaled from other doses, and the other elements and quantities are unchecked at this one. Measured with La alone, in other stacks: −55 mV for each 10¹⁴/cm² (Suarez-Segovia et al., IEEE Electron Device Letters), and −0.35 V from a cap of unknown dose (Sato et al., VLSI Symposium 2008). No measured shift was compared for Nb.", "limits": "There is no silicon channel, gate metal or fixed charge, and the layer was put at the interface by hand. The potentials have no explicit long-range electrostatics. PET-MAD's energies favour large dipoles more than r²SCAN's do, so it probably exaggerates differences between layers. The slab's free faces can set its gap. The melt's height is fixed by an assumed volume for each oxide, which the added thickness mostly repeats.", "note": "This is one small glass. Its step scatters from glass to glass by 0.6 to 1.2 V, depending on the layer, so only the mean of many is a prediction. A state's shares are as the DFT code divides it among the atoms, and another division would give other shares.", "zero_of_the_shifts": "The blank only adds HfO₂ to HfO₂, which should shift nothing, yet its vacuum step lies 0.41 ± 0.05 V from that of the stack with no layer, for an unknown cause. So the zero of these shifts is unsure by about that much, and those from the blank were mostly more negative than the measured ones.", "threshold_shift_of_all_cells_V": {"mean": -0.447, "standard_error": 0.075, "cells": 128, "mean_from_the_stack_with_no_layer": -0.037}, "r2SCAN": {"vacuum_step_hafnia_less_silica_eV": -1.139, "slab_gap_eV": 3.135, "highest_filled_state_shares": {"O": 0.93, "Si": 0.0, "Hf": 0.03, "La": 0.02, "Nb": 0.01}, "lowest_empty_state_shares": {"O": 0.33, "Si": 0.0, "Hf": 0.06, "La": 0.01, "Nb": 0.6}, "threshold_shift_V": -0.518, "largest_force_left_eV_per_angstrom": 0.118, "dopants": {"La": {"effective_coordination_number": 5.98, "oxygen_bond_angstrom": 2.472, "share_of_its_oxygens_on_Si": 0.27, "share_of_its_oxygens_on_Hf": 0.53}, "Nb": {"effective_coordination_number": 4.9, "oxygen_bond_angstrom": 1.933, "share_of_its_oxygens_on_Si": 0.22, "share_of_its_oxygens_on_Hf": 0.52}}, "Si_O_Si_bridges": 43, "oxygens_on_one_Si": 10, "O_O_bonds": 0}, "structure_from_the_learned_potentials": {"cell_angstrom": [10.5, 10.5, 31.0], "elements": "O O O O O O O O Si O Si O O O Si O Si O O Si O Si O O Si Si Si O O O Si O O O Si O Si O O O Si O O O O O O O O Si Si Si Si O Si O O O O Si O O Si O Si O Si O O O Si Si Hf O O Hf Hf O O O O Hf O O O O O Hf O Hf O O O O Hf O O Hf O Hf O Hf O O O O O O Hf O O O O Hf Hf Hf O Hf O O Hf O O O Hf O Hf O O O Hf Hf O O Hf O Hf O O O Hf O Hf O O O O O La Nb O O La Nb O La O La La O La O O O Nb O O O O O O O O O Nb O Nb O Nb O", "tags": "001010101101101100101000000111100101010101101000101000101111001110101011212122221212212111121121211212122211222212112122112122122122112111121211111111111111111111111111111111111111", "positions_angstrom": [[5.346, 7.885, 5.476], [6.791, 5.822, 5.877], [6.698, 8.662, 9.418], [0.037, 2.566, 6.692], [2.794, 5.886, 16.649], [3.437, 4.273, 8.112], [0.12, 3.258, 11.747], [1.665, 0.792, 5.724], [3.626, 8.869, 11.382], [6.483, 0.707, 10.292], [1.586, 2.216, 6.486], [7.342, 4.911, 10.018], [10.381, 8.168, 10.805], [2.336, 8.826, 7.223], [7.336, 10.195, 9.342], [1.702, 3.588, 9.793], [7.77, 0.373, 6.325], [4.191, 5.452, 5.853], [7.174, 2.896, 11.734], [1.474, 7.513, 7.699], [4.959, 1.515, 12.229], [8.383, 5.905, 6.146], [7.542, 0.557, 7.921], [5.347, 9.317, 7.673], [9.937, 8.491, 5.936], [5.214, 8.133, 8.788], [2.143, 9.734, 5.862], [10.487, 10.232, 15.321], [2.491, 7.686, 18.748], [4.276, 8.089, 10.086], [9.836, 9.661, 11.195], [5.153, 6.782, 7.872], [8.458, 3.424, 8.012], [5.705, 5.046, 12.283], [2.932, 2.97, 8.926], [2.309, 1.877, 12.165], [5.375, 6.476, 6.275], [5.32, 10.2, 15.004], [8.534, 5.994, 7.772], [6.108, 7.678, 14.034], [9.028, 3.075, 6.514], [7.388, 0.514, 12.779], [9.916, 4.838, 9.665], [8.937, 9.77, 6.026], [1.056, 5.748, 11.355], [9.098, 7.178, 5.4], [3.725, 9.862, 5.421], [1.899, 6.135, 6.92], [8.785, 10.032, 10.039], [8.52, 4.809, 8.882], [2.755, 6.955, 15.44], [2.922, 4.879, 6.681], [5.168, 9.394, 6.044], [10.449, 7.977, 7.391], [4.975, 8.79, 14.317], [0.84, 8.941, 5.158], [8.265, 5.168, 12.55], [0.367, 0.441, 11.179], [9.345, 9.414, 12.721], [0.686, 1.724, 12.132], [6.382, 10.398, 5.611], [2.355, 1.893, 7.873], [1.215, 7.264, 10.778], [3.9, 2.284, 9.998], [6.523, 1.396, 11.768], [8.192, 1.866, 5.817], [3.625, 1.384, 11.337], [2.261, 3.598, 5.889], [1.71, 7.188, 9.245], [8.988, 4.465, 5.662], [0.593, 4.363, 10.634], [7.117, 4.525, 11.608], [3.985, 2.362, 25.417], [4.146, 0.568, 21.928], [2.696, 4.115, 25.787], [4.077, 8.896, 18.053], [1.319, 4.114, 24.317], [0.197, 9.364, 24.021], [7.977, 5.857, 23.827], [7.972, 9.359, 23.826], [7.946, 7.103, 17.535], [3.982, 9.362, 25.418], [9.467, 8.231, 20.866], [5.45, 5.863, 24.02], [5.136, 7.612, 25.838], [6.9, 2.261, 20.038], [2.723, 9.362, 23.835], [5.515, 3.928, 20.299], [4.685, 5.808, 20.297], [3.46, 5.755, 18.541], [5.434, 10.424, 18.056], [7.941, 7.611, 25.779], [6.799, 0.626, 22.109], [2.752, 9.9, 16.947], [1.319, 7.615, 24.319], [9.53, 3.677, 21.171], [2.691, 0.612, 25.789], [3.014, 9.336, 21.752], [1.547, 7.689, 22.005], [3.987, 5.862, 25.415], [9.462, 0.533, 22.03], [6.57, 4.114, 24.312], [4.335, 2.25, 20.064], [10.382, 7.615, 25.842], [5.138, 4.113, 25.84], [2.693, 7.615, 25.791], [5.048, 7.121, 17.89], [1.541, 4.043, 22.037], [9.23, 9.362, 25.41], [2.727, 5.866, 23.834], [0.2, 2.365, 24.021], [5.446, 9.365, 24.022], [4.154, 4.003, 21.952], [9.232, 2.364, 25.411], [5.488, 0.502, 20.272], [8.275, 2.925, 18.5], [5.133, 0.614, 25.842], [3.025, 2.307, 21.724], [7.94, 0.615, 25.775], [10.38, 0.613, 25.839], [6.59, 5.638, 17.49], [7.288, 4.765, 19.389], [7.943, 4.116, 25.788], [4.099, 9.492, 19.985], [6.563, 0.614, 24.31], [7.974, 2.371, 23.827], [8.028, 9.326, 21.712], [0.202, 5.865, 24.026], [10.384, 4.112, 25.841], [3.062, 2.276, 16.747], [1.317, 0.614, 24.317], [9.232, 5.861, 25.413], [2.072, 5.844, 20.297], [9.457, 5.961, 14.957], [6.566, 7.614, 24.309], [7.014, 7.683, 22.176], [3.376, 5.98, 21.859], [4.122, 7.758, 22.142], [1.604, 0.662, 22.235], [2.725, 2.36, 23.835], [0.806, 7.657, 20.074], [5.447, 2.365, 24.022], [8.138, 2.251, 21.703], [6.881, 3.952, 22.051], [10.377, 8.59, 17.992], [2.091, 4.1, 18.661], [3.93, 8.105, 15.432], [10.202, 5.905, 19.76], [10.032, 5.969, 17.07], [1.41, 2.68, 17.329], [2.285, 8.031, 11.693], [3.351, 10.368, 10.849], [8.282, 7.388, 13.696], [8.769, 0.306, 14.203], [8.126, 4.305, 16.973], [8.251, 5.91, 21.332], [6.053, 5.428, 15.502], [5.337, 1.604, 16.162], [9.329, 3.734, 14.263], [10.239, 3.543, 18.578], [7.866, 9.589, 17.76], [8.087, 1.863, 14.902], [3.218, 6.045, 14.133], [0.679, 0.928, 17.601], [4.916, 5.095, 14.079], [1.353, 7.772, 15.687], [4.633, 3.395, 14.452], [4.352, 8.994, 12.801], [1.429, 2.211, 20.265], [5.017, 4.373, 18.212], [9.31, 1.349, 19.693], [7.103, 9.714, 19.978], [1.324, 9.677, 20.2], [7.524, 1.481, 17.441], [0.935, 9.567, 16.719], [10.328, 1.558, 13.483], [0.304, 0.702, 20.65], [0.533, 3.612, 15.984], [0.732, 4.248, 20.214], [8.08, 9.445, 15.25]]}, "structure_after_r2SCAN": {"cell_angstrom": [10.5, 10.5, 31.0], "elements": "O O O O O O O O Si O Si O O O Si O Si O O Si O Si O O Si Si Si O O O Si O O O Si O Si O O O Si O O O O O O O O Si Si Si Si O Si O O O O Si O O Si O Si O Si O O O Si Si Hf O O Hf Hf O O O O Hf O O O O O Hf O Hf O O O O Hf O O Hf O Hf O Hf O O O O O O Hf O O O O Hf Hf Hf O Hf O O Hf O O O Hf O Hf O O O Hf Hf O O Hf O Hf O O O Hf O Hf O O O O O La Nb O O La Nb O La O La La O La O O O Nb O O O O O O O O O Nb O Nb O Nb O", "tags": "001010101101101100101000000111100101010101101000101000101111001110101011212122221212212111121121211212122211222212112122112122122122112111121211111111111111111111111111111111111111", "positions_angstrom": [[5.346, 7.885, 5.476], [6.791, 5.822, 5.877], [6.704, 8.63, 9.405], [0.037, 2.566, 6.692], [2.963, 5.963, 16.413], [3.437, 4.273, 8.112], [0.145, 3.194, 11.734], [1.665, 0.792, 5.724], [3.578, 8.895, 11.31], [6.418, 0.676, 10.202], [1.586, 2.216, 6.486], [7.322, 4.937, 9.951], [10.35, 8.124, 10.724], [2.336, 8.826, 7.223], [7.322, 10.168, 9.313], [1.69, 3.571, 9.779], [7.77, 0.373, 6.325], [4.191, 5.452, 5.853], [7.179, 2.87, 11.588], [1.474, 7.513, 7.699], [4.996, 1.486, 12.192], [8.383, 5.905, 6.146], [7.542, 0.557, 7.921], [5.347, 9.317, 7.673], [9.937, 8.491, 5.936], [5.214, 8.133, 8.788], [2.143, 9.734, 5.862], [10.359, 10.177, 15.482], [3.054, 7.739, 18.458], [4.255, 8.08, 10.062], [9.853, 9.632, 11.118], [5.153, 6.782, 7.872], [8.458, 3.424, 8.012], [5.753, 5.092, 12.076], [2.932, 2.97, 8.926], [2.346, 1.828, 12.152], [5.375, 6.476, 6.275], [5.51, 10.237, 14.74], [8.534, 5.994, 7.772], [6.144, 7.661, 13.63], [9.028, 3.075, 6.514], [7.482, 0.455, 12.564], [9.903, 4.813, 9.687], [8.937, 9.77, 6.026], [1.059, 5.728, 11.346], [9.098, 7.178, 5.4], [3.725, 9.862, 5.421], [1.899, 6.135, 6.92], [8.776, 10.023, 10.005], [8.52, 4.809, 8.882], [3.014, 7.041, 15.21], [2.922, 4.879, 6.681], [5.168, 9.394, 6.044], [10.449, 7.977, 7.391], [5.133, 8.835, 14.09], [0.84, 8.941, 5.158], [8.316, 5.092, 12.477], [0.391, 0.411, 11.104], [9.425, 9.38, 12.666], [0.732, 1.664, 12.091], [6.382, 10.398, 5.611], [2.355, 1.893, 7.873], [1.2, 7.238, 10.75], [3.922, 2.316, 9.991], [6.54, 1.377, 11.66], [8.192, 1.866, 5.817], [3.658, 1.372, 11.297], [2.261, 3.598, 5.889], [1.722, 7.158, 9.231], [8.988, 4.465, 5.662], [0.591, 4.333, 10.638], [7.166, 4.494, 11.516], [4.54, 2.406, 25.057], [4.694, 0.609, 21.57], [3.251, 4.159, 25.427], [4.558, 8.944, 17.644], [1.874, 4.158, 23.957], [0.752, 9.408, 23.661], [8.532, 5.901, 23.466], [8.526, 9.403, 23.466], [8.484, 7.125, 17.16], [4.536, 9.406, 25.058], [10.017, 8.267, 20.572], [6.005, 5.907, 23.659], [5.69, 7.656, 25.478], [7.404, 2.305, 19.689], [3.278, 9.406, 23.474], [6.02, 3.964, 19.941], [5.203, 5.85, 19.936], [3.961, 5.798, 18.203], [5.918, 10.486, 17.724], [8.496, 7.655, 25.419], [7.347, 0.666, 21.759], [3.123, 9.953, 16.681], [1.873, 7.659, 23.959], [10.046, 3.698, 20.806], [3.245, 0.656, 25.429], [3.568, 9.382, 21.379], [2.13, 7.703, 21.67], [4.542, 5.906, 25.055], [10.016, 0.59, 21.695], [7.125, 4.158, 23.952], [4.848, 2.286, 19.696], [10.937, 7.659, 25.482], [5.692, 4.157, 25.48], [3.248, 7.659, 25.43], [5.528, 7.122, 17.506], [2.052, 4.08, 21.693], [9.785, 9.406, 25.05], [3.282, 5.91, 23.474], [0.754, 2.408, 23.661], [6.001, 9.408, 23.662], [4.667, 4.048, 21.584], [9.787, 2.407, 25.051], [6.006, 0.52, 19.882], [8.791, 2.939, 18.188], [5.688, 0.658, 25.482], [3.57, 2.338, 21.362], [8.495, 0.659, 25.415], [10.935, 0.657, 25.479], [7.107, 5.694, 17.149], [7.8, 4.808, 19.027], [8.498, 4.16, 25.428], [4.627, 9.528, 19.613], [7.118, 0.658, 23.95], [8.528, 2.415, 23.467], [8.572, 9.372, 21.364], [0.757, 5.909, 23.666], [10.939, 4.156, 25.481], [3.49, 2.286, 16.417], [1.871, 0.658, 23.957], [9.786, 5.905, 25.053], [2.596, 5.869, 19.951], [9.884, 5.946, 14.684], [7.121, 7.658, 23.949], [7.558, 7.733, 21.828], [3.911, 6.058, 21.505], [4.69, 7.817, 21.769], [2.143, 0.722, 21.872], [3.28, 2.404, 23.475], [1.338, 7.689, 19.746], [6.002, 2.408, 23.661], [8.654, 2.284, 21.355], [7.404, 3.993, 21.699], [10.926, 8.565, 17.849], [2.595, 4.127, 18.329], [4.26, 8.111, 15.338], [10.725, 5.939, 19.441], [10.598, 5.946, 16.766], [1.866, 2.707, 17.037], [2.235, 8.069, 11.647], [3.349, 10.386, 10.736], [8.414, 7.309, 13.686], [8.794, 0.285, 14.043], [8.606, 4.273, 16.606], [8.755, 5.95, 20.971], [6.696, 5.642, 15.13], [5.75, 1.666, 15.877], [9.466, 3.726, 14.208], [10.74, 3.597, 18.253], [8.447, 9.629, 17.447], [8.025, 1.874, 14.611], [3.495, 6.167, 13.911], [1.148, 0.959, 17.4], [5.264, 5.342, 13.902], [1.651, 7.923, 15.367], [5.05, 3.67, 14.411], [4.274, 9.074, 12.728], [1.961, 2.253, 19.904], [5.513, 4.413, 17.842], [9.808, 1.364, 19.374], [7.625, 9.735, 19.642], [1.868, 9.711, 19.883], [8.099, 1.478, 17.148], [1.289, 9.618, 16.535], [10.433, 1.437, 13.471], [0.842, 0.744, 20.295], [0.943, 3.562, 15.683], [1.258, 4.289, 19.888], [8.04, 9.413, 15.028]]}, "run_times": ["melt and quench of 2 cells with the learned potential PET-MAD, 64 runs (180 atoms): 2,250 to 5,180 s each on 4 vCPUs (AMD EPYC, Intel Xeon).", "r²SCAN relaxation, 128 runs (180 atoms): 137 to 967 s each on 16 vCPUs (AMD EPYC, Intel Xeon).", "HSE06 single point, 4 runs (180 atoms): 591 to 1,078 s each on 16 vCPUs (AMD EPYC, Intel Xeon)."]}